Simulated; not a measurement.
{"material": "amorphous Si₆₈Ca₂₅Zr₇ oxynitride with 5% N", "nominal_atomic_percent": {"Ca": 9.23, "N": 3.15, "O": 59.91, "Si": 25.12, "Zr": 2.59}, "how_its_cells_were_made": "The learned potential PET-MAD-S 1.6 cooled 6 melts of about 100 atoms (starting temperature 3700 to 4100 K) at 82 to 90 K/ps, with its pressure corrected to DFT's, to 45% of their starting temperature, and then to 300 K in a few ps. VASP, in r²SCAN+rVV10 without spin, then relaxed each glass's atoms and volume at 0 K. Springs kept the hot anions from pairing. So fast a quench leaves more disorder than a real glass has, and the composition may really crystallise or unmix.", "cell": "Number 6 of 6. One cell's values scatter about the glass's.", "atoms_in_the_cell": {"Ca": 9, "N": 4, "O": 59, "Si": 25, "Zr": 3}, "structure": {"method": "A learned potential's quench, last relaxed in r²SCAN+rVV10 by our DFT code.", "cubic_cell_side_angstrom": 11.205, "positions_angstrom": {"Ca": [[6.69, 0.91, 11.09], [3.31, 3.73, 8.12], [4.3, 2.73, 2.6], [0.16, 1.49, 8.51], [6.67, 8.1, 1.07], [4.63, 6.9, 7.04], [10.56, 6.08, 9.26], [9.9, 9.2, 7.44], [4.73, 6.43, 3.36]], "N": [[1.24, 3.57, 3.9], [10.76, 5.07, 2.83], [4.01, 4.91, 1.1], [1.22, 4.85, 0.56]], "O": [[1.81, 3.89, 6.43], [6.69, 10.49, 1.49], [11.2, 8.71, 10.96], [7.29, 1.9, 8.2], [3.74, 10.91, 6.41], [4.03, 9.13, 10.81], [3.03, 8.54, 8.43], [9.61, 3.09, 7.7], [1.14, 4.45, 9.06], [11.14, 9.58, 4.38], [10.24, 6.44, 0.38], [2.49, 9.95, 4.24], [4.82, 1.81, 7.72], [6.83, 7.32, 3.31], [2.32, 1.57, 7.68], [8.91, 7.2, 7.98], [2.3, 5.97, 2.78], [9.97, 3.48, 5.06], [8.93, 10.74, 6.08], [8.33, 1.16, 1.38], [4.51, 4.81, 6.41], [10.93, 0.04, 0.36], [0.95, 0.47, 5.6], [6.39, 0.36, 6.18], [5.24, 2.54, 0.49], [8.31, 5.03, 6.51], [4.53, 10.94, 3.25], [1.07, 6.09, 4.97], [1.75, 10.33, 10.0], [6.77, 6.29, 10.88], [7.89, 4.28, 9.37], [4.43, 8.06, 5.2], [6.85, 9.51, 4.87], [0.33, 7.86, 8.43], [7.47, 0.6, 3.85], [9.06, 8.11, 4.57], [2.16, 6.5, 7.18], [3.05, 3.3, 10.37], [3.98, 2.52, 5.08], [9.01, 1.89, 10.02], [2.47, 7.32, 0.61], [2.58, 9.95, 1.63], [6.39, 3.01, 5.96], [4.03, 10.96, 8.99], [5.23, 4.4, 9.73], [0.62, 2.35, 10.59], [4.53, 8.16, 2.01], [6.5, 6.09, 8.2], [9.9, 3.91, 0.47], [10.39, 2.21, 2.68], [1.35, 9.12, 6.47], [9.03, 10.14, 2.86], [8.66, 8.62, 0.41], [10.57, 8.12, 2.3], [5.31, 4.32, 3.86], [10.85, 5.26, 6.93], [2.41, 1.17, 3.13], [7.02, 7.23, 6.02], [10.63, 10.62, 9.0]], "Si": [[10.77, 5.07, 1.11], [9.68, 4.2, 6.47], [1.2, 5.37, 6.41], [1.1, 5.26, 3.58], [3.64, 0.66, 7.69], [4.45, 3.83, 11.11], [0.14, 10.22, 10.4], [6.62, 5.32, 9.69], [7.64, 10.98, 5.24], [10.74, 3.46, 3.57], [7.44, 7.95, 4.6], [5.07, 3.77, 5.33], [3.38, 8.61, 1.04], [6.26, 1.78, 6.97], [7.86, 11.16, 2.36], [2.57, 5.75, 1.14], [1.67, 8.03, 7.64], [2.94, 10.88, 2.91], [10.08, 8.06, 0.73], [3.16, 9.73, 9.6], [7.78, 6.41, 7.22], [1.44, 3.73, 10.47], [8.45, 2.83, 8.88], [1.17, 10.13, 5.2], [9.95, 8.99, 3.49]], "Zr": [[2.03, 2.16, 5.13], [4.7, 9.93, 4.97], [10.14, 1.86, 0.68]]}}, "density": {"method": "The volume that VASP's r²SCAN+rVV10 gave after the learned potential's quench.", "known_error": "It was 4% from the measured density (root mean square) in 45 oxide glasses and dense films.", "g_per_cm3": 2.76}, "thermal_conductivity": {"method": "Calculated by the harmonic theory of Allen and Feldman, in r²SCAN+rVV10 without spin, by our plane-wave PAW DFT code. That relaxed the cell's atoms again at its volume, to 0.003 eV/Å, and found its force constants by perturbation theory, at 500 eV and Γ. They were interpolated to 4×4×4 wavevectors, with the long-ranged forces of the Born charges. A mode's diffusivity sums its couplings to the others by the heat flux, and we gave that sum's delta function a Gaussian's standard deviation of 1.4 meV, which is four spacings of the lower half of the modes. The modes have Bose–Einstein statistics, and the structure is frozen at every temperature. Anharmonicity, the long free paths of sound waves, any electrons' heat and a film's interfaces are left out.", "known_error": "It usually reads low, and it failed its check on films. For about 55 bulk oxide glasses at room temperature, it gave a median 0.8 of the measured value, and 0.65 to 1.1 for eight in ten. About a quarter of those were measured as diffusivities, which we multiplied by our own heat capacities. For 19 oxide and nitride films the median was 0.8 too, but that range was 0.5 to 1.6, and it predicted the changes between one laboratory's films no better than assuming none. In–Zn and In–Ga–Zn oxides read 0.45 to 0.75, and no oxide of Hf or Zr could be checked. Other temperatures are nearly unchecked, and the cold values can be much lower still, as Si₃N₄'s was at 100 K.", "cautions": ["Some of these results are doubtful; see the notes after them."], "at_300_k_w_per_m_k": 0.825, "along_x_y_and_z_at_300_k_w_per_m_k": [0.754, 0.795, 0.925], "by_temperature_w_per_m_k": {"100 K": 0.434, "150 K": 0.592, "200 K": 0.697, "250 K": 0.771, "300 K": 0.825, "400 K": 0.899, "500 K": 0.945, "600 K": 0.975}, "notes_on_the_results": {"cautions": ["In this cell, some interpolated modes away from Γ are imaginary, and are left out."]}}, "dielectric_response": {"method": "Perturbation theory in r²SCAN+rVV10 by our DFT code, on a shifted 2×2×2 mesh, with the ions' part from the harmonic modes at Γ. One soft mode can dominate that part in a cell.", "known_error": "These weren't themselves checked against measurements. In 356 oxide cells both constants were a median 2% above those of a method in VASP, whose static constant erred by about 25% against measured oxides. That one was 1.6 to 1.8 times too high for five of nine films with much La or Zr, and only 0.4 to 0.6 of the four highest measured constants, those of Nb₂O₅, SrTa₂O₆, LaLuO₃ and a bismuth borate.", "electronic_dielectric_constant": 2.64, "static_dielectric_constant": 8.2, "mean_born_charges_e": {"Ca": 2.38, "N": -2.06, "O": -1.79, "Si": 3.17, "Zr": 4.36}}, "run_times": ["r²SCAN+rVV10 relaxation, perturbation theory with a field and Allen–Feldman sums in our DFT code (100 atoms): 519 s on 16 vCPUs (AMD EPYC)."]}